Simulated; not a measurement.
{"formula": "Ba4Y2Cu6O13", "space_group": "Fmmm", "property": "magnetic ground state among collinear orders", "method": {"name": "r²SCAN+U (U = 3 eV on Cu)", "program": "dft", "known_error": "It can choose the wrong order, or give one to a crystal that really has none, and on three antiferromagnets of divalent Cu in our tests, r²SCAN with a U made the strongest coupling 1.3 to 1.9 times the measured one. Its competing phases and elements may have used any of our builds. Put on one zero, their energies agreed within 0.13 meV per atom in nine of ten, but about one magnetic run in fifty ended in another state."}, "notes": ["The moments are spins alone, and a site's is that within a sphere whose radius is about 0.4 of its atom's shortest bond.", "A label such as Cu1 counts that element's sites, in the structure's order.", "In our tests on ten oxides and oxychlorides of divalent Cu, the gap in r²SCAN with a U missed measured ones by 0.4 eV on average, and was from 1.0 too narrow to 0.4 too wide."], "caution": "Some of these results are doubtful; see the notes after them.", "values": {"magnetic_order": "antiferromagnetic", "kind_of_order_is_decided_in_this_method": true, "net_moment_μB_per_formula_unit": 0.0, "site_moments_μB": {"Cu1": [0.39, -0.39], "Cu2": [0.59, -0.59], "O5": [0.05, -0.05]}, "list_of_orders": [{"order": "the ground state's order (spins opposed in all of the Cu2–Cu2 pairs at 3.38 Å, all of the Cu1–Cu1 pairs at 3.81 Å, all of the Cu2–Cu2 pairs at 3.84 Å, all at 3.88 Å and none of the Cu1–Cu2 pairs at 4.18 Å)", "energy_meV_per_magnetic_atom": -113}, {"order": "spins opposed in none of the Cu2–Cu2 pairs at 3.38 Å, all of the Cu1–Cu1 pairs at 3.81 Å, all of the Cu2–Cu2 pairs at 3.84 Å, all at 3.88 Å and none of the Cu1–Cu2 pairs at 4.18 Å", "energy_meV_per_magnetic_atom": -109}, {"order": "spins opposed in none of the Cu2–Cu2 pairs at 3.38 Å, all of the Cu1–Cu1 pairs at 3.81 Å, all of the Cu2–Cu2 pairs at 3.84 Å, all at 3.88 Å and half of the Cu1–Cu2 pairs at 4.18 Å", "energy_meV_per_magnetic_atom": -109}, {"order": "spins opposed in none of the Cu2–Cu2 pairs at 3.38 Å, all of the Cu1–Cu1 pairs at 3.81 Å, all of the Cu2–Cu2 pairs at 3.84 Å, all at 3.88 Å and all of the Cu1–Cu2 pairs at 4.18 Å", "energy_meV_per_magnetic_atom": -108}, {"order": "parallel spins (0.6 μB on only 2/3 of the Cu)", "energy_meV_per_magnetic_atom": 0}]}, "structure": {"cell": {"a": 7.668, "b": 7.815, "c": 23.596}, "sites": [["Ba", "16n", 0.2415, 0, 0.0963], ["Y", "8d", 0.25, 0, 0.25], ["Cu", "8h", 0, 0.24, 0], ["Cu", "16m", 0, 0.2484, 0.3192], ["O", "4a", 0, 0, 0], ["O", "8i", 0, 0, 0.1878], ["O", "8i", 0, 0, 0.3091], ["O", "16j", 0.25, 0.25, 0.1897], ["O", "16m", 0, 0.2253, 0.4238]], "relaxed_in": "r²SCAN+U (U = 3 eV on Cu)", "starting_structure": "a calculated one from the Alexandria database"}, "ground_state": {"method": "r²SCAN+U", "program": "dft", "energy_above_hull_meV_per_atom": 12}, "notes_on_the_results": {"notes": ["By their coarse meshes of k-points, the list's energies can be several meV off.", "Spins are opposed in all of the Cu2–Cu2 pairs at 3.26 Å and in all of the Cu1–Cu1 pairs at 3.75 Å. The pairs that O bridges at over 140° are Cu–O–Cu at 3.75 to 3.93 Å (166 to 180°), all opposed; and Cu–O–Cu at 4.27 Å (167°), all parallel.", "This is the lowest state found from 28 collinear starts. The list's distances and energies, per Cu, are from rougher runs with fewer k-points, on the structure relaxed from parallel spins. With the two compared states relaxed and with the full k-points, this state lies 126 meV per Cu below parallel spins. The list leaves out further states, from −102 up. In the list, the state at 0 is a metal.", "The electrons with a U may settle in several states, and this is the lowest that a search found in this cell."]}}